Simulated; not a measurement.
{"formula": "Cs2NaYF6", "space_group": "Fm-3m", "property": "dielectric response", "method": {"name": "r²SCAN perturbation theory, at 0 K", "program": "dft", "known_error": "In our tests against measurements, in r²SCAN, electronic permittivities of main-group and closed-shell compounds were typically 4% too high (65 crystals), and static ones under 20 were 4% off (85, mostly measured at room temperature)."}, "notes": ["The indices and the reflectance, at normal incidence, hold well below the gap and above the vibrations, and the polarisability is by Clausius and Mossotti's relation.", "Tensors have x along a and y in the plane of a and b, and a Born tensor is that of the atom at its site's listed position, with a row for each direction of the field.", "The listed frequencies are harmonic, at Γ and transverse, with each degenerate set given once. Stability away from Γ wasn't calculated.", "The remaining notes are on the crystal's structure and ground state.", "The gap of a halide in r²SCAN is typically 25 to 35% too narrow, by our tests."], "structure": {"cell": {"a": 9.025}, "sites": [["Cs", "8c", 0.25, 0.25, 0.25], ["Na", "4a", 0, 0, 0], ["Y", "4b", 0.5, 0.5, 0.5], ["F", "24e", 0.2589, 0, 0]], "relaxed_in": "r²SCAN", "starting_structure": "a calculated one from the Materials Project"}, "values": {"static_permittivity": 7.68, "electronic_permittivity": 2.23, "ionic_permittivity": 5.45, "refractive_index": 1.49, "principal_refractive_indices": [1.493, 1.493, 1.493], "birefringence": 0.0, "reflectance_below_the_gap": 0.039, "electronic_polarisability_Å3_per_formula_unit": 12.8, "static_permittivity_tensor": [[7.68, 0, 0], [0, 7.68, 0], [0, 0, 7.68]], "electronic_permittivity_tensor": [[2.23, 0, 0], [0, 2.23, 0], [0, 0, 2.23]], "born_charges_e": [{"site": "Cs", "mean": 1.32}, {"site": "Na", "mean": 1.17}, {"site": "Y", "mean": 3.43}, {"site": "F", "mean": -1.2, "tensor": [[-1.51, 0, 0], [0, -1.05, 0], [0, 0, -1.05]]}], "infrared_active_frequencies_cm-1": [91, 174, 202, 391], "permittivity_that_each_adds": [2.32, 2.43, 0.13, 0.57], "other_optical_frequencies_cm-1": [71, 84, 129, 196, 365, 468], "highest_polar_longitudinal_frequency_cm-1": 453}, "measured": ["Measured: highest zone-centre phonon 468 cm⁻¹."], "ground_state": {"method": "r²SCAN", "program": "dft", "energy_above_hull_meV_per_atom": 0, "magnetic_order": "none"}, "notes_on_the_results": {"notes": ["Of the 5.45 that the ions add to the mean permittivity, 2.43 comes from the vibration at 174 cm⁻¹ (kinetic energy 66% F, 23% Y and 11% Na), 2.32 from that at 91 cm⁻¹ (46% Cs, 30% F and 20% Y) and 0.57 from that at 391 cm⁻¹ (75% F and 25% Y). The polar vibrations' mean frequency, weighted by what each adds and taken over inverse squares, is 122 cm⁻¹.", "The lowest optical vibration's kinetic energy is 100% Cs, and the highest one's 100% F.", "The structure's symmetry forbids piezoelectricity."]}, "run_times": {"this_property": ["r²SCAN DFPT Γ-point phonons, permittivity and Born charges with their ground state (10 atoms, 4×4×4 k-mesh, further k-points of its own for the field's response): 34 s on 4 vCPUs (Intel Xeon)."]}}